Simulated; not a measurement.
{"formula": "MgRuAl4", "space_group": "Pmma", "property": "Mössbauer parameters", "of": {"nucleus": "99Ru"}, "method": {"name": "r²SCAN", "program": "dft", "known_error": "In our tests its isomer shifts missed 11 measured ones by 0.06 mm/s on average, of a range of 1.9."}, "notes": ["The parameters are for atoms at rest. Velocities are for the γ ray of 89.4 keV. The coupling is eQVzz, for the excited level's tabulated quadrupole moment Q of +231 mb (Stone, IAEA, INDC(NDS)-0833, 2021).", "The isomer shift is against Ru metal, from the density at the nucleus by a straight line that is fitted to the measured shifts of 11 sites. Four of those are complex ions, which we calculated in salts of our own choice. We haven't compared this nucleus's calculated couplings with measured ones."], "caution": "The crystal's structure or ground state is in some doubt; see the notes after the results.", "values": {"sites": {"Ru": {"isomer_shift_mm_per_s": -0.35, "quadrupole_coupling_mm_per_s": 0.33, "Vzz_1e21_V_per_m2": 4.23, "asymmetry": 0.13, "Vzz_axis": "along b"}}}, "structure": {"cell": {"a": 8.551, "b": 3.156, "c": 7.252}, "sites": [["Mg", "2e", 0.25, 0, 0.4419], ["Ru", "2e", 0.25, 0, 0.8219], ["Al", "2a", 0, 0, 0], ["Al", "2f", 0.25, 0.5, 0.0991], ["Al", "4j", 0.0421, 0.5, 0.6854]], "relaxed_in": "r²SCAN", "starting_structure": "a guess, made by putting other elements into a known structure and scaling its cell"}, "ground_state": {"method": "r²SCAN", "program": "dft", "energy_above_hull_meV_per_atom": 56, "magnetic_order": "none"}, "notes_on_the_results": {"notes": ["By Löwdin's projections, Ru's d orbitals hold 7.76 electrons, and dxy + dx²−y² − (dxz + dyz)/2 − dz² is +0.09, with z along the axis of Vzz. These counts move charge from anions to cations, so they compare only between sites with like neighbours, and to about 0.03 electron. A positive imbalance makes Vzz more positive, but uneven p orbitals, which aren't counted, often outweigh it.", "The remaining notes are on the crystal's structure and ground state.", "The crystal's relaxation moved far from the starting structure."]}, "run_times": {"this_property": ["r²SCAN single point with electric field gradients (12 atoms, 960 k-points): 11 s on 16 vCPUs (Intel Xeon).", "r²SCAN single point with electric field gradients (12 atoms, 440 k-points): 10 s on 4 vCPUs (AMD EPYC).", "r²SCAN single point (12 atoms, 440 k-points): 13 s on 4 vCPUs (AMD EPYC).", "Together these used 4.5 vCPU-minutes."]}}